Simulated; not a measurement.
{"formula": "Zr2Pd2Ga3", "space_group": "C2/m", "property": "orbital make-up of the electronic states", "method": {"name": "r²SCAN, with Löwdin's projections of the states", "program": "our DFT code", "known_error": "In our tests on 61 crystals, our DFT code and VASP agreed within 0.05 eV on a centre and 1 point on a share nine times in ten, but another choice of orbitals often changes a share by 10 to 60% of itself, and typically moves a centre by 0.1 eV, or by 0.3 for an early metal's d and 0.7 for a metal's p."}, "notes": ["Our DFT code projects the states on free atoms' orbitals, made orthogonal by Löwdin's method, and our own script averages over energy, so counts and shares are approximate.", "A shell's centre is the mean energy of the middle 80% of its filled states, over all its element's atoms, and its marks are the means around their 10% and 90% points. Its count includes its share of the bonds, so a formally empty shell has one too.", "Energies are from the Fermi level, and states are counted down to −12 eV, or −17 for Zr 4d, Ga 4s and Ga 4p. A shell may have gaps between its marks, so its centre is a mean and needn't be a level. Weight in a distant band can pull a mark far out, and the centre too.", "Densities of states are of both spins, and are converged to about 5%, except beside narrow peaks and in dips. Those at the Fermi level are averaged over about 0.1 eV, so beside a steep edge they take in its tail.", "The rest of the states lies in shells that aren't named, such as most elements' outer s, or in no orbital, as between the atoms. Most metals' empty p shells aren't projected on, so their neighbours' counts and shares take in part of that weight."], "structure": {"cell": {"a": 9.776, "b": 3.977, "c": 6.698, "beta": 114.03}, "sites": [["Zr", "4i", 0.3614, 0, 0.2289], ["Pd", "4i", 0.1147, 0, 0.427], ["Ga", "2a", 0, 0, 0], ["Ga", "4i", 0.3433, 0, 0.7854]], "relaxed_in": "r²SCAN", "starting_structure": "a calculated one from the Alexandria database"}, "values": {"filled_shells": {"Zr 4d": {"electrons_per_atom": 2.9, "centre_eV": -2.15, "lower_mark_eV": -5.8, "upper_mark_eV": -0.4}, "Pd 4d": {"electrons_per_atom": 9.2, "centre_eV": -3.67, "lower_mark_eV": -5.0, "upper_mark_eV": -2.1}, "Ga 4s": {"electrons_per_atom": 1.0, "centre_eV": -7.28, "lower_mark_eV": -10.1, "upper_mark_eV": -2.5}, "Ga 4p": {"electrons_per_atom": 2.3, "centre_eV": -3.5, "lower_mark_eV": -7.9, "upper_mark_eV": -0.8}}, "states_at_the_fermi_level_per_eV_per_atom": 0.38, "mean_states_per_eV_per_atom_in_ranges_from_the_fermi_level": {"−1.5 to 0 eV": 0.54, "−0.3 to 0 eV": 0.37, "0 to 0.3 eV": 0.39, "0 to 1.5 eV": 0.54}, "shares_at_the_fermi_level_percent": {"Zr 4d": 53, "Ga 4p": 24, "Pd 4d": 14, "Ga 4s": 2, "the rest": 7}, "states_at_the_fermi_level_per_eV_per_atom_of_its_element": {"Zr 4d": 0.7, "Pd 4d": 0.18, "Ga 4s": 0.021, "Ga 4p": 0.21}}, "ground_state": {"method": "r²SCAN", "program": "our DFT code", "energy_above_hull_meV_per_atom": 76, "magnetic_order": "none"}, "notes_on_the_results": {"notes": ["Within 1.5 eV of the Fermi level the density of states, per eV and atom and averaged over about 0.1 eV, is highest (0.86) at +1.15 eV. Within 1.5 eV of the Fermi level it is lowest (0.35) at −0.15 eV."]}, "run_times": {"this_property": ["Our DFT code, r²SCAN single point with density of states (7 atoms, 600 k-points, 3,564-point k-mesh for the density of states): 23 s on 16 vCPUs (AMD EPYC)."]}}